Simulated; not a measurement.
{"material": "amorphous SiO₂/largely crystalline HfO₂ with an oxide layer of Sn", "family": "dipole layers between amorphous silica and largely crystalline hafnia", "design": {"dopant": "Sn", "codopant": null, "share": 50}, "added_cations_1e14_per_cm2": {"Sn": 7.26}, "method": "Learned potentials made this structure. NEP89 quenched the two films, and PET-MAD relaxed them, and then, with every mass set to 25 u, melted the middle of the stack at 5000 K, held it at 3200 K for 4.5 ps, cooled it to 1400 K in 9 ps and then to 100 K, and relaxed it. r²SCAN at 500 eV (PAW, Γ point, dipole correction) then relaxed it for up to 12 steps, towards 0.12 eV/Å. Atoms tagged 0 stayed where the potentials put them, and those tagged 2 moved as one body. The undoped stacks' and crystalline oxides' values were calculated beforehand in the DFT code, with the same PAW files. A threshold shift is the vacuum step of a blank, which is the same stack with a layer of HfO₂, less this stack's.", "check_against_measurements": "This method missed its check: for six elements, differences between mean shifts were 0.32 V off, where 0.25 was allowed and predicting no change gives 0.44. That supports a large change's direction, and not its size. The other quantities are unchecked. No measured shift was compared for Sn.", "limits": "There is no silicon channel, gate metal or fixed charge, and the layer was put at the interface by hand. The potentials have no explicit long-range electrostatics. PET-MAD's energies favour large dipoles more than r²SCAN's do, so it probably exaggerates differences between layers. The slab's free faces can set its gap. The melt's height is fixed by an assumed volume for each oxide, which the added thickness mostly repeats.", "note": "This is one small glass. Its step scatters from glass to glass by 0.6 to 1.2 V, depending on the layer, so only the mean of many is a prediction. A state's shares are as the DFT code divides it among the atoms, and another division would give other shares.", "zero_of_the_shifts": "The blank only adds HfO₂ to HfO₂, which should shift nothing, yet its vacuum step lies 0.26 ± 0.05 V from that of the stack with no layer, for an unknown cause. So the zero of these shifts is unsure by about that much, and those from the blank were mostly more negative than the measured ones. This layer's mean shift is negative from the blank and positive from the stack with no layer, so the calculation doesn't show which way it moves a threshold.", "threshold_shift_of_all_cells_V": {"mean": -0.005, "standard_error": 0.066, "cells": 121, "mean_from_the_stack_with_no_layer": 0.246}, "r2SCAN": {"vacuum_step_hafnia_less_silica_eV": -0.82, "slab_gap_eV": 2.226, "highest_filled_state_shares": {"O": 0.94, "Si": 0.0, "Hf": 0.05, "Sn": 0.01}, "lowest_empty_state_shares": {"O": 0.59, "Si": 0.03, "Hf": 0.03, "Sn": 0.35}, "threshold_shift_V": -1.076, "largest_force_left_eV_per_angstrom": 0.116, "dopants": {"Sn": {"effective_coordination_number": 5.0, "oxygen_bond_angstrom": 2.03, "share_of_its_oxygens_on_Si": 0.39, "share_of_its_oxygens_on_Hf": 0.5}}, "Si_O_Si_bridges": 42, "oxygens_on_one_Si": 12, "O_O_bonds": 0}, "structure_from_the_learned_potentials": {"cell_angstrom": [10.5, 10.5, 29.0], "elements": "O O O O Si Si O Si Si Si Si O O Si O O O O Si O O O Si O O O Si Si O Si Si Si Si O O O O Si O O O Si O Si O O O O Si O O O O O O Si Si O Si O O O O O Si O O O O Si O O Hf O O O O O O O O O O O O O O Hf O Hf O Hf O O Hf O O O O O Hf Hf O Hf O O O O O Hf O Hf Hf Hf O Hf O Hf O Hf O O O O O O Hf Hf Hf O Hf O O O Hf Hf Hf O O O O Hf Hf O Sn Sn O Sn O O O O O O Sn Sn O O O O Sn O Sn O O O O Sn", "tags": "111001101011111101001001001001000101011101111011100000110100111010100101112111121122211222112212121121212222222112221212121211122212112121121112111111111111111111111111", "positions_angstrom": [[1.377, 2.675, 9.756], [1.362, 4.982, 13.709], [9.175, 3.699, 15.036], [1.158, 9.436, 7.104], [10.282, 9.322, 7.91], [6.768, 6.398, 12.338], [5.6, 7.258, 13.096], [3.871, 9.848, 6.418], [0.974, 1.979, 11.19], [7.702, 5.45, 6.37], [4.324, 0.016, 9.207], [4.049, 7.229, 10.529], [1.364, 4.967, 11.018], [8.557, 8.652, 12.304], [2.986, 8.223, 12.706], [9.923, 2.215, 11.495], [6.388, 6.367, 6.17], [3.641, 9.934, 10.579], [8.786, 3.986, 8.763], [4.925, 8.612, 6.248], [10.255, 4.608, 8.956], [4.45, 1.598, 8.74], [5.206, 7.167, 6.931], [5.663, 0.348, 12.055], [5.641, 7.363, 8.496], [8.546, 9.056, 5.33], [9.475, 9.84, 14.811], [4.771, 2.083, 7.226], [7.656, 3.997, 5.635], [1.209, 4.306, 9.541], [1.164, 9.407, 5.492], [3.706, 4.853, 7.826], [9.131, 0.048, 5.733], [4.747, 5.002, 9.083], [3.899, 6.18, 6.891], [8.168, 3.643, 10.23], [9.299, 10.493, 7.363], [8.328, 2.433, 11.34], [4.433, 2.39, 13.37], [1.873, 2.752, 12.308], [9.624, 7.906, 7.45], [0.56, 9.459, 10.798], [3.573, 4.947, 12.446], [6.679, 10.486, 10.822], [5.873, 10.121, 9.47], [0.422, 7.996, 5.084], [6.084, 0.934, 14.711], [6.392, 6.121, 10.795], [5.226, 6.413, 9.739], [3.931, 3.467, 6.994], [6.352, 2.299, 7.094], [4.395, 0.877, 6.183], [0.125, 0.099, 5.026], [2.744, 9.601, 5.233], [1.359, 3.094, 16.308], [5.061, 0.894, 13.431], [9.46, 7.758, 5.814], [10.092, 8.875, 11.911], [7.792, 2.586, 6.44], [8.871, 6.288, 5.594], [6.965, 5.081, 13.228], [7.671, 1.196, 10.521], [8.229, 7.09, 12.423], [8.246, 1.367, 5.451], [3.159, 8.449, 11.056], [8.867, 2.793, 7.652], [1.219, 0.374, 11.259], [2.251, 5.004, 8.525], [7.91, 5.144, 7.975], [2.034, 4.379, 12.381], [3.472, 9.816, 8.006], [10.238, 9.635, 9.457], [4.605, 0.168, 16.353], [6.569, 3.677, 15.353], [1.595, 9.512, 23.971], [8.984, 0.69, 18.49], [8.356, 9.39, 13.707], [8.785, 4.38, 18.289], [5.885, 6.101, 20.27], [6.838, 6.014, 23.973], [3.281, 9.448, 20.295], [0.462, 6.201, 19.72], [1.91, 7.762, 22.154], [9.653, 9.517, 23.921], [9.65, 6.021, 23.928], [9.536, 0.925, 14.765], [3.797, 0.321, 18.222], [5.69, 0.764, 23.542], [4.44, 4.272, 21.961], [8.282, 6.018, 22.452], [3.18, 4.399, 18.147], [4.514, 7.582, 19.796], [4.44, 0.765, 21.956], [7.166, 4.266, 22.158], [7.173, 5.792, 18.685], [7.165, 0.766, 22.157], [3.276, 6.005, 20.379], [4.396, 6.024, 23.919], [8.468, 5.98, 20.336], [7.629, 6.269, 16.645], [5.694, 4.266, 23.545], [4.736, 0.511, 19.916], [7.164, 7.766, 22.16], [4.505, 4.499, 19.769], [1.913, 0.764, 22.154], [9.692, 0.766, 21.967], [9.652, 2.516, 23.922], [6.839, 9.516, 23.974], [1.911, 4.268, 22.148], [3.028, 9.514, 22.438], [4.397, 9.517, 23.911], [10.301, 1.024, 19.879], [2.032, 9.503, 18.491], [0.448, 0.764, 23.548], [9.691, 4.268, 21.968], [5.69, 7.765, 23.546], [0.632, 9.618, 20.088], [0.448, 4.265, 23.549], [8.37, 7.741, 18.432], [0.445, 7.763, 23.552], [0.397, 8.332, 17.964], [1.594, 6.011, 23.972], [8.474, 9.435, 20.362], [1.595, 2.518, 23.965], [7.57, 1.791, 16.71], [7.681, 2.46, 12.808], [7.747, 2.512, 18.465], [3.031, 6.016, 22.44], [8.28, 9.516, 22.45], [4.397, 2.517, 23.91], [10.012, 4.528, 19.916], [6.839, 2.516, 23.969], [6.479, 1.082, 19.186], [3.121, 7.799, 18.238], [8.282, 2.516, 22.448], [9.924, 7.937, 19.883], [3.029, 2.517, 22.436], [3.689, 2.482, 20.002], [8.774, 2.549, 20.329], [9.693, 7.763, 21.968], [9.65, 6.222, 15.05], [9.595, 7.394, 16.748], [7.447, 9.764, 18.518], [4.44, 7.764, 21.958], [3.176, 6.181, 17.041], [7.851, 5.228, 14.978], [8.934, 9.144, 16.179], [0.467, 4.589, 15.42], [3.97, 5.153, 15.301], [2.68, 9.837, 16.355], [5.013, 6.214, 18.083], [0.428, 9.128, 14.53], [1.158, 6.063, 16.63], [7.525, 9.181, 11.195], [7.904, 2.059, 14.792], [4.67, 3.33, 15.087], [5.818, 9.174, 19.685], [3.957, 10.398, 14.187], [0.77, 2.961, 19.534], [1.286, 0.893, 18.342], [2.367, 9.163, 14.529], [6.266, 3.904, 18.846], [2.243, 2.621, 18.036], [1.665, 8.331, 10.488], [6.09, 9.635, 17.029], [4.053, 2.166, 16.538], [3.211, 7.473, 15.211], [3.888, 6.463, 13.644]]}, "structure_after_r2SCAN": {"cell_angstrom": [10.5, 10.5, 29.0], "elements": "O O O O Si Si O Si Si Si Si O O Si O O O O Si O O O Si O O O Si Si O Si Si Si Si O O O O Si O O O Si O Si O O O O Si O O O O O O Si Si O Si O O O O O Si O O O O Si O O Hf O O O O O O O O O O O O O O Hf O Hf O Hf O O Hf O O O O O Hf Hf O Hf O O O O O Hf O Hf Hf Hf O Hf O Hf O Hf O O O O O O Hf Hf Hf O Hf O O O Hf Hf Hf O O O O Hf Hf O Sn Sn O Sn O O O O O O Sn Sn O O O O Sn O Sn O O O O Sn", "tags": "111001101011111101001001001001000101011101111011100000110100111010100101112111121122211222112212121121212222222112221212121211122212112121121112111111111111111111111111", "positions_angstrom": [[1.491, 2.685, 9.678], [1.952, 4.962, 13.711], [9.665, 3.655, 14.824], [1.158, 9.436, 7.104], [10.282, 9.322, 7.91], [6.95, 6.34, 12.265], [5.784, 7.166, 13.041], [3.871, 9.848, 6.418], [1.148, 2.007, 11.126], [7.702, 5.45, 6.37], [4.4, 0.005, 9.187], [4.103, 7.201, 10.514], [1.464, 4.924, 11.035], [8.646, 8.655, 12.362], [3.144, 8.209, 12.692], [10.121, 2.342, 11.458], [6.388, 6.367, 6.17], [3.762, 9.898, 10.565], [8.786, 3.986, 8.763], [4.925, 8.612, 6.248], [10.258, 4.591, 9.007], [4.45, 1.598, 8.74], [5.206, 7.167, 6.931], [5.758, 0.658, 11.876], [5.641, 7.363, 8.496], [8.546, 9.056, 5.33], [9.765, 9.77, 14.808], [4.771, 2.083, 7.226], [7.656, 3.997, 5.635], [1.236, 4.306, 9.546], [1.164, 9.407, 5.492], [3.706, 4.853, 7.826], [9.131, 0.048, 5.733], [4.772, 4.982, 9.061], [3.899, 6.18, 6.891], [8.179, 3.604, 10.215], [9.299, 10.493, 7.363], [8.517, 2.407, 11.286], [4.652, 2.546, 13.433], [2.138, 2.719, 12.209], [9.624, 7.906, 7.45], [0.633, 9.496, 10.788], [3.871, 4.968, 12.164], [6.801, 10.554, 10.785], [5.985, 10.174, 9.431], [0.422, 7.996, 5.084], [6.381, 1.049, 14.57], [6.487, 6.071, 10.737], [5.273, 6.378, 9.733], [3.931, 3.467, 6.994], [6.352, 2.299, 7.094], [4.395, 0.877, 6.183], [0.125, 0.099, 5.026], [2.744, 9.601, 5.233], [1.863, 3.069, 16.265], [5.267, 1.047, 13.346], [9.46, 7.758, 5.814], [10.143, 9.077, 11.963], [7.792, 2.586, 6.44], [8.871, 6.288, 5.594], [7.278, 5.059, 13.186], [7.979, 1.097, 10.487], [8.406, 7.073, 12.259], [8.246, 1.367, 5.451], [3.244, 8.434, 11.049], [8.867, 2.793, 7.652], [1.343, 0.405, 11.16], [2.251, 5.004, 8.525], [7.91, 5.144, 7.975], [2.364, 4.339, 12.268], [3.472, 9.816, 8.006], [10.273, 9.588, 9.462], [5.131, 0.127, 16.2], [7.112, 3.702, 15.383], [2.336, 9.529, 23.794], [9.694, 0.776, 18.236], [8.567, 9.105, 13.904], [9.486, 4.375, 18.064], [6.606, 6.127, 20.078], [7.579, 6.031, 23.797], [4.018, 9.442, 20.148], [1.172, 6.194, 19.553], [2.651, 7.779, 21.977], [10.394, 9.534, 23.744], [10.391, 6.038, 23.752], [9.878, 0.802, 14.422], [4.46, 0.257, 18.089], [6.432, 0.781, 23.366], [5.181, 4.288, 21.784], [9.023, 6.034, 22.275], [3.78, 4.409, 18.011], [5.229, 7.602, 19.618], [5.181, 0.781, 21.779], [7.907, 4.283, 21.981], [7.866, 5.799, 18.507], [7.906, 0.782, 21.981], [3.996, 6.025, 20.205], [5.137, 6.041, 23.742], [9.182, 5.973, 20.153], [8.234, 6.313, 16.471], [6.435, 4.283, 23.369], [5.469, 0.489, 19.74], [7.905, 7.783, 21.984], [5.198, 4.519, 19.586], [2.654, 0.781, 21.977], [10.433, 0.783, 21.791], [10.393, 2.532, 23.746], [7.58, 9.533, 23.797], [2.652, 4.285, 21.972], [3.769, 9.53, 22.261], [5.138, 9.534, 23.734], [10.925, 0.962, 19.718], [2.695, 9.505, 18.402], [1.189, 0.781, 23.372], [10.432, 4.285, 21.792], [6.431, 7.782, 23.37], [1.34, 9.577, 19.966], [1.189, 4.282, 23.373], [9.064, 7.697, 18.268], [1.186, 7.78, 23.375], [1.045, 8.35, 17.788], [2.335, 6.028, 23.795], [9.237, 9.541, 20.111], [2.336, 2.535, 23.788], [8.082, 1.609, 16.558], [7.893, 2.439, 12.757], [8.429, 2.523, 18.273], [3.772, 6.032, 22.264], [9.021, 9.533, 22.273], [5.138, 2.533, 23.733], [10.707, 4.53, 19.732], [7.58, 2.532, 23.793], [7.19, 1.081, 18.995], [3.787, 7.815, 18.091], [9.023, 2.532, 22.272], [10.602, 7.916, 19.708], [3.77, 2.534, 22.259], [4.392, 2.486, 19.799], [9.427, 2.558, 20.135], [10.434, 7.78, 21.791], [10.194, 6.174, 14.882], [10.252, 7.452, 16.556], [8.148, 9.81, 18.179], [5.181, 7.781, 21.781], [3.695, 6.179, 16.968], [8.368, 5.241, 14.821], [9.341, 9.278, 16.296], [0.943, 4.538, 15.392], [4.457, 5.161, 15.224], [3.178, 9.845, 16.259], [5.621, 6.165, 17.936], [0.721, 8.942, 14.718], [1.641, 6.028, 16.574], [7.486, 9.246, 11.416], [8.331, 2.05, 14.677], [5.205, 3.358, 15.138], [6.547, 9.167, 19.425], [4.264, 10.432, 14.044], [1.442, 2.936, 19.436], [1.955, 0.88, 18.247], [2.708, 9.144, 14.506], [6.962, 3.908, 18.672], [2.892, 2.61, 17.951], [1.721, 8.338, 10.546], [6.632, 9.62, 16.811], [4.561, 2.149, 16.53], [3.526, 7.431, 15.131], [4.066, 6.348, 13.559]]}, "run_times": ["melt and quench of 2 cells with the learned potential PET-MAD, 64 runs (168 atoms): 2,210 to 6,397 s each on 4 vCPUs (AMD EPYC, Intel Xeon).", "r²SCAN relaxation, 126 runs (168 atoms): 108 to 1,826 s each on 16 vCPUs (AMD EPYC, Intel Xeon).", "HSE06 single point, 4 runs (168 atoms): 455 to 894 s each on 16 vCPUs (AMD EPYC, Intel Xeon)."]}